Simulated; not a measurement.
{"formula": "C9H3N3", "space_group": "C2/c", "property": "Bader charges", "method": {"name": "r²SCAN+rVV10, with Bader's analysis of the density", "program": "our DFT code", "known_error": "In our tests on over 100 crystals, our DFT code's and VASP's mean charges of an element differed by 0.01 e in the median, and by about 0.3 e at most, in perchlorates, where our DFT code's match a calculation with all the electrons."}, "notes": ["Sites are numbered by element in the order of the structure's list, and are given only where an element's atoms differ by 0.05 e or more.", "A Bader charge is not an oxidation state: in a salt it's usually smaller, and in an alloy it also counts how the atoms share the space.", "Our own script averages the atoms' charges, and gives any maximum of the density on a bond between two like atoms of a non-metal or metalloid to those atoms.", "The remaining notes are on the crystal's structure and ground state.", "In a crystal of molecules, the gap in r²SCAN+rVV10 was typically 35 to 45% narrower than by G₀W₀ in our tests."], "values": {"mean_charges_e": {"C": 0.31, "H": 0.29, "N": -1.22}, "charges_of_unlike_sites_e": {"C1": -0.14, "C2": 1.24, "C3": -0.16, "C4": 1.24, "C5": -0.15, "C6": -0.16}, "mean_basin_volumes_Å3": {"C": 12.3, "H": 4.6, "N": 15.8}}, "structure": {"cell": {"a": 14.027, "b": 8.476, "c": 7.296, "beta": 118.19}, "sites": [["C", "4e", 0, 0.0094, 0.25], ["C", "4e", 0, 0.177, 0.25], ["C", "4e", 0, 0.8673, 0.25], ["C", "8f", 0.0792, 0.4074, 0.3992], ["C", "8f", 0.1663, 0.4913, 0.5593], ["C", "8f", 0.2394, 0.4373, 0.1968], ["H", "4e", 0, 0.7401, 0.25], ["H", "8f", 0.1966, 0.1258, 0.6767], ["N", "4e", 0, 0.4924, 0.25], ["N", "8f", 0.0821, 0.2497, 0.4095]], "relaxed_in": "r²SCAN+rVV10", "starting_structure": "a measured one from the Crystallography Open Database"}, "ground_state": {"method": "r²SCAN+rVV10", "program": "our DFT code", "energy_above_hull_meV_per_atom": 699, "magnetic_order": "none"}, "notes_on_the_results": {"notes": ["The basins leave out 10% of the cell, where the density is under 0.001 electrons per bohr³.", "The remaining notes are on the crystal's structure and ground state.", "Its volume ends 6% smaller than in the measured structure from which it began. The calculation leaves out thermal and zero-point expansion."]}, "run_times": {"this_property": ["Our DFT code, r²SCAN+rVV10 single point with Bader charges (30 atoms, 105 k-points): 19 s on 16 vCPUs (AMD EPYC)."]}}